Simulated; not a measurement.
{"material": "amorphous SiO₂/largely crystalline HfO₂ with an oxide layer of 50% B and 50% Pa, at 3.6×10¹⁴ cations/cm²", "family": "thinner and thicker dipole layers between amorphous silica and largely crystalline hafnia", "design": {"dopant": "Pa", "codopant": "B", "share": 50, "cations": 4}, "added_cations_1e14_per_cm2": {"B": 1.81, "Pa": 1.81}, "method": "Learned potentials made this structure. NEP89 quenched the two films, and PET-MAD relaxed them, and then, with every mass set to 25 u, melted the middle of the stack at 5000 K, held it at 3200 K for 4.5 ps, cooled it to 1400 K in 9 ps and then to 100 K, and relaxed it. r²SCAN at 500 eV (PAW, Γ point, dipole correction) then relaxed it for up to 12 steps, towards 0.12 eV/Å. Atoms tagged 0 stayed where the potentials put them, and those tagged 2 moved as one body. The undoped stacks' and crystalline oxides' values were calculated beforehand in the DFT code, with the same PAW files. A threshold shift is the vacuum step of a blank, which is the same stack with a layer of HfO₂, less this stack's. The blank's layer has as many cations as this one. What HSE06 adds to the blank is taken from a blank with eight. No cell was tested for whether bonds still join the silica to the hafnia.", "check_against_measurements": "At this dose the method failed its check. With La, Al and Y, mean shifts from the blank were 0.165 V off, where predicting no shift gives 0.166, though the three came out in the measured order. From the stack with no layer, which wasn't the check's zero, they were 0.05 V off. The measured values were interpolated or scaled from other doses, and the other elements and quantities are unchecked at this one. No measured shift was compared for B. No measured shift was compared for Pa.", "limits": "There is no silicon channel, gate metal or fixed charge, and the layer was put at the interface by hand. The potentials have no explicit long-range electrostatics. PET-MAD's energies favour large dipoles more than r²SCAN's do, so it probably exaggerates differences between layers. The slab's free faces can set its gap. The melt's height is fixed by an assumed volume for each oxide, which the added thickness mostly repeats.", "note": "This is one small glass. Its step scatters from glass to glass by 0.6 to 1.2 V, depending on the layer, so only the mean of many is a prediction. A state's shares are as the DFT code divides it among the atoms, and another division would give other shares.", "zero_of_the_shifts": "The blank only adds HfO₂ to HfO₂, which should shift nothing, yet its vacuum step lies 0.21 ± 0.05 V from that of the stack with no layer, for an unknown cause. So the zero of these shifts is unsure by about that much, and those from the blank were mostly more negative than the measured ones.", "threshold_shift_of_all_cells_V": {"mean": -0.231, "standard_error": 0.065, "cells": 126, "mean_from_the_stack_with_no_layer": -0.014}, "r2SCAN": {"vacuum_step_hafnia_less_silica_eV": -1.177, "slab_gap_eV": 2.247, "highest_filled_state_shares": {"Si": 0.0, "O": 0.94, "Hf": 0.06, "B": 0.0, "Pa": 0.0}, "lowest_empty_state_shares": {"Si": 0.0, "O": 0.08, "Hf": 0.0, "B": 0.0, "Pa": 0.91}, "threshold_shift_V": 0.165, "largest_force_left_eV_per_angstrom": 0.103, "dopants": {"B": {"effective_coordination_number": 2.97, "oxygen_bond_angstrom": 1.366, "share_of_its_oxygens_on_Si": 0.5, "share_of_its_oxygens_on_Hf": 0.33}, "Pa": {"effective_coordination_number": 4.87, "oxygen_bond_angstrom": 2.134, "share_of_its_oxygens_on_Si": 0.3, "share_of_its_oxygens_on_Hf": 0.6}}, "Si_O_Si_bridges": 43, "oxygens_on_one_Si": 10, "O_O_bonds": 0}, "structure_from_the_learned_potentials": {"cell_angstrom": [10.5, 10.5, 28.0], "elements": "Si O Si Si Si O O O O Si O O Si O O O O O Si O O Si O O Si Si O Si O Si O O O O Si O O Si O Si O O O Si Si O Si Si Si O Si O O O Si O O O O O O O O Si O O O O O Si O O Hf O Hf O O O O O O Hf O O O Hf Hf O Hf O O Hf Hf Hf O O Hf O Hf O O Hf Hf Hf O Hf O O O Hf O O Hf Hf Hf O O O O O O Hf O O Hf O O O O O O O O O O Hf O O Hf Hf O O O O O O O B O Pa O O O O B Pa", "tags": "000010011100010000011100110110011101101110000110110000111001101111001000221212122212212122222111211121122122221122122121122111222221111112111111111111111111", "positions_angstrom": [[8.664, 9.329, 6.285], [10.185, 8.838, 6.224], [7.684, 6.596, 6.138], [7.259, 2.282, 8.564], [8.136, 7.414, 14.192], [2.057, 10.131, 6.206], [5.978, 1.662, 7.77], [2.778, 5.212, 10.905], [4.144, 3.965, 12.705], [2.814, 2.391, 9.106], [9.453, 3.037, 5.291], [3.985, 9.291, 7.681], [4.941, 5.082, 6.311], [10.236, 0.087, 9.382], [10.035, 4.465, 7.54], [1.264, 8.725, 8.27], [8.048, 9.364, 7.805], [1.68, 3.224, 8.338], [7.469, 8.053, 8.605], [3.056, 4.707, 18.921], [3.446, 7.651, 9.877], [5.474, 6.668, 15.022], [6.226, 5.941, 5.795], [8.746, 0.332, 5.675], [5.309, 4.336, 9.199], [4.184, 5.234, 11.672], [8.416, 2.32, 7.449], [9.21, 0.815, 10.439], [4.208, 3.165, 9.323], [5.539, 1.998, 6.225], [4.389, 0.881, 5.954], [0.961, 6.25, 12.506], [10.246, 8.216, 10.534], [7.864, 1.422, 9.786], [3.386, 0.126, 6.996], [2.212, 2.042, 10.535], [0.45, 4.967, 10.004], [2.026, 5.938, 6.159], [8.774, 10.175, 11.504], [3.298, 8.958, 10.922], [6.805, 3.739, 9.063], [6.88, 1.986, 5.302], [7.811, 8.13, 5.537], [4.512, 8.522, 8.983], [0.859, 4.606, 8.454], [10.07, 1.978, 11.156], [1.09, 2.184, 11.669], [1.22, 8.806, 6.648], [1.253, 5.1, 11.429], [5.348, 5.183, 10.57], [9.922, 4.499, 5.912], [8.8, 5.603, 5.516], [1.813, 5.718, 7.76], [5.887, 7.891, 8.464], [8.824, 8.564, 11.289], [1.15, 3.694, 12.303], [4.386, 6.594, 12.511], [4.932, 5.23, 7.915], [3.539, 5.602, 5.693], [1.88, 9.652, 10.656], [7.865, 2.015, 15.339], [0.9, 5.006, 5.395], [4.605, 9.662, 10.221], [0.648, 9.264, 9.667], [7.748, 8.095, 10.169], [7.842, 8.556, 15.3], [4.967, 3.49, 6.001], [1.839, 7.519, 5.906], [0.556, 6.94, 16.931], [8.409, 1.913, 5.878], [7.998, 6.759, 7.753], [3.024, 1.074, 8.239], [6.256, 5.202, 21.183], [7.368, 3.452, 20.892], [4.972, 0.013, 18.595], [10.089, 10.45, 20.695], [0.818, 3.311, 17.103], [7.698, 1.703, 22.706], [0.217, 8.79, 13.582], [4.89, 1.7, 22.658], [10.088, 3.445, 20.691], [3.592, 10.45, 22.281], [6.833, 6.416, 14.176], [2.12, 10.449, 20.889], [7.369, 10.454, 20.893], [2.164, 8.479, 17.254], [1.004, 1.699, 21.172], [6.041, 5.033, 19.019], [1.006, 8.7, 21.174], [2.448, 8.701, 22.704], [2.447, 1.702, 22.698], [8.844, 3.45, 22.279], [1.006, 5.198, 21.173], [9.999, 3.318, 18.61], [6.051, 1.779, 19.048], [8.937, 0.479, 16.668], [6.257, 8.704, 21.181], [3.578, 1.712, 18.581], [9.923, 7.133, 18.567], [8.18, 6.659, 17.758], [4.84, 10.452, 20.698], [7.183, 8.615, 17.227], [1.96, 5.252, 17.393], [8.843, 10.452, 22.281], [7.7, 5.201, 22.709], [2.114, 1.712, 17.253], [10.142, 1.701, 22.651], [4.89, 5.201, 22.657], [2.118, 6.95, 20.891], [6.254, 1.703, 21.182], [9.916, 0.993, 14.55], [2.003, 8.418, 15.246], [3.592, 6.949, 22.283], [3.59, 3.45, 22.282], [10.017, 0.048, 18.427], [10.087, 6.949, 20.691], [4.89, 8.699, 22.654], [8.783, 1.662, 18.806], [2.447, 5.2, 22.703], [1.861, 5.263, 15.118], [6.035, 8.808, 18.975], [8.846, 6.95, 22.282], [7.7, 8.706, 22.708], [0.83, 1.636, 19.008], [4.566, 3.502, 18.619], [9.386, 6.507, 14.672], [4.839, 6.95, 20.698], [10.142, 5.198, 22.648], [4.839, 3.45, 20.699], [2.119, 3.452, 20.886], [10.142, 8.695, 22.65], [0.968, 10.492, 16.893], [8.373, 7.858, 12.646], [8.818, 8.933, 18.405], [2.544, 1.616, 15.222], [0.745, 6.941, 14.371], [8.41, 3.872, 17.544], [7.368, 6.953, 20.898], [7.343, 1.881, 17.302], [6.88, 5.174, 17.315], [3.293, 3.582, 16.72], [3.145, 6.839, 17.38], [0.839, 8.72, 18.952], [0.372, 5.247, 18.928], [4.621, 7.922, 14.414], [1.575, 1.123, 12.754], [3.498, 9.908, 17.447], [8.901, 1.157, 15.426], [4.699, 5.258, 15.083], [1.193, 10.361, 14.396], [5.949, 6.97, 16.558], [5.899, 3.393, 16.955], [3.446, 8.776, 12.536], [6.35, 0.037, 17.085], [4.157, 7.77, 13.147], [3.274, 3.742, 14.618]]}, "structure_after_r2SCAN": {"cell_angstrom": [10.5, 10.5, 28.0], "elements": "Si O Si Si Si O O O O Si O O Si O O O O O Si O O Si O O Si Si O Si O Si O O O O Si O O Si O Si O O O Si Si O Si Si Si O Si O O O Si O O O O O O O O Si O O O O O Si O O Hf O Hf O O O O O O Hf O O O Hf Hf O Hf O O Hf Hf Hf O O Hf O Hf O O Hf Hf Hf O Hf O O O Hf O O Hf Hf Hf O O O O O O Hf O O Hf O O O O O O O O O O Hf O O Hf Hf O O O O O O O B O Pa O O O O B Pa", "tags": "000010011100010000011100110110011101101110000110110000111001101111001000221212122212212122222111211121122122221122122121122111222221111112111111111111111111", "positions_angstrom": [[8.664, 9.329, 6.285], [10.185, 8.838, 6.224], [7.684, 6.596, 6.138], [7.259, 2.282, 8.564], [8.216, 7.305, 14.17], [2.057, 10.131, 6.206], [5.978, 1.662, 7.77], [2.791, 5.154, 10.881], [4.138, 3.914, 12.7], [2.809, 2.386, 9.11], [9.453, 3.037, 5.291], [3.985, 9.291, 7.681], [4.941, 5.082, 6.311], [10.245, 0.067, 9.395], [10.035, 4.465, 7.54], [1.264, 8.725, 8.27], [8.048, 9.364, 7.805], [1.68, 3.224, 8.338], [7.469, 8.053, 8.605], [3.188, 4.6, 18.897], [3.457, 7.633, 9.879], [5.566, 6.553, 15.011], [6.226, 5.941, 5.795], [8.746, 0.332, 5.675], [5.307, 4.327, 9.194], [4.187, 5.181, 11.665], [8.416, 2.32, 7.449], [9.2, 0.786, 10.438], [4.207, 3.154, 9.323], [5.539, 1.998, 6.225], [4.389, 0.881, 5.954], [1.041, 6.218, 12.51], [10.264, 8.192, 10.531], [7.861, 1.404, 9.778], [3.386, 0.126, 6.996], [2.206, 2.016, 10.538], [0.448, 4.969, 10.002], [2.026, 5.938, 6.159], [8.757, 10.137, 11.49], [3.318, 8.929, 10.936], [6.806, 3.737, 9.056], [6.88, 1.986, 5.302], [7.811, 8.13, 5.537], [4.512, 8.522, 8.983], [0.859, 4.606, 8.454], [10.058, 1.948, 11.159], [1.078, 2.158, 11.67], [1.22, 8.806, 6.648], [1.268, 5.069, 11.418], [5.359, 5.158, 10.576], [9.922, 4.499, 5.912], [8.8, 5.603, 5.516], [1.813, 5.718, 7.76], [5.887, 7.891, 8.464], [8.842, 8.526, 11.283], [1.132, 3.67, 12.283], [4.376, 6.529, 12.518], [4.932, 5.23, 7.915], [3.539, 5.602, 5.693], [1.895, 9.62, 10.679], [7.899, 1.774, 15.331], [0.9, 5.006, 5.395], [4.608, 9.652, 10.228], [0.663, 9.248, 9.676], [7.759, 8.067, 10.166], [7.928, 8.431, 15.294], [4.967, 3.49, 6.001], [1.839, 7.519, 5.906], [0.662, 6.82, 16.907], [8.409, 1.913, 5.878], [7.998, 6.759, 7.753], [3.024, 1.074, 8.239], [6.383, 5.065, 21.179], [7.495, 3.315, 20.888], [5.067, -0.112, 18.6], [10.216, 10.312, 20.691], [0.952, 3.164, 17.104], [7.825, 1.566, 22.702], [0.318, 8.682, 13.59], [5.016, 1.562, 22.654], [10.215, 3.308, 20.687], [3.719, 10.312, 22.278], [6.908, 6.31, 14.137], [2.247, 10.311, 20.886], [7.496, 10.317, 20.889], [2.251, 8.365, 17.239], [1.131, 1.562, 21.168], [6.193, 4.902, 19.018], [1.133, 8.562, 21.17], [2.574, 8.563, 22.7], [2.574, 1.565, 22.694], [8.971, 3.312, 22.276], [1.133, 5.061, 21.169], [10.132, 3.187, 18.596], [6.182, 1.635, 19.042], [8.961, 0.25, 16.693], [6.384, 8.566, 21.177], [3.71, 1.616, 18.607], [10.04, 6.998, 18.57], [8.31, 6.526, 17.75], [4.967, 10.315, 20.695], [7.302, 8.508, 17.237], [2.081, 5.132, 17.376], [8.97, 10.314, 22.278], [7.827, 5.063, 22.705], [2.256, 1.547, 17.271], [10.268, 1.563, 22.647], [5.017, 5.064, 22.653], [2.245, 6.812, 20.887], [6.38, 1.565, 21.178], [9.944, 0.721, 14.572], [2.104, 8.328, 15.236], [3.719, 6.811, 22.279], [3.717, 3.312, 22.278], [10.125, -0.099, 18.413], [10.214, 6.811, 20.687], [5.017, 8.562, 22.65], [8.919, 1.525, 18.785], [2.574, 5.062, 22.699], [1.979, 5.136, 15.113], [6.135, 8.681, 18.957], [8.973, 6.812, 22.278], [7.827, 8.568, 22.704], [0.963, 1.48, 18.992], [4.698, 3.395, 18.624], [9.47, 6.395, 14.633], [4.966, 6.812, 20.694], [10.269, 5.06, 22.644], [4.966, 3.312, 20.695], [2.246, 3.314, 20.882], [10.269, 8.557, 22.646], [1.034, 10.378, 16.825], [8.427, 7.792, 12.636], [8.926, 8.785, 18.442], [2.64, 1.485, 15.221], [0.839, 6.84, 14.398], [8.538, 3.722, 17.525], [7.495, 6.816, 20.894], [7.446, 1.745, 17.32], [7.022, 5.05, 17.314], [3.41, 3.444, 16.703], [3.246, 6.743, 17.353], [0.951, 8.591, 18.935], [0.505, 5.113, 18.91], [4.723, 7.832, 14.413], [1.549, 1.112, 12.781], [3.516, 9.86, 17.497], [8.92, 0.901, 15.435], [4.768, 5.15, 15.053], [1.28, 10.26, 14.378], [6.068, 6.842, 16.542], [6.018, 3.28, 16.958], [3.499, 8.728, 12.553], [6.397, -0.092, 17.072], [4.206, 7.706, 13.16], [3.372, 3.6, 14.633]]}, "run_times": ["melt and quench of 2 cells with the learned potential PET-MAD, 64 runs (156 atoms): 2,902 to 4,770 s each on 4 vCPUs (AMD EPYC).", "r²SCAN relaxation, 127 runs (156 atoms): 248 to 3,036 s each on 16 vCPUs (AMD EPYC, Intel Xeon).", "HSE06 single point, 4 runs (156 atoms): 382 to 562 s each on 16 vCPUs (AMD EPYC)."]}